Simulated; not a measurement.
{"formula": "BaC6", "space_group": "P6_3/mmc", "property": "electric field gradients and quadrupole couplings", "method": {"name": "r²SCAN", "program": "dft", "known_error": "In our tests on 74 crystals, 83 quadrupole couplings of various elements lay typically 10% from the measured ones, and within 25% four times in five, though small ones can be far off."}, "notes": ["The gradients are for atoms at rest. Vzz is the tensor's principal value of largest size. A coupling is the size of eQVzz/h, for the isotope's tabulated quadrupole moment Q (Stone, IAEA, INDC(NDS)-0833, 2021)."], "caution": "Some of these results are doubtful; see the notes after them.", "values": {"sites": {"Ba": {"Vzz_1e21_V_per_m2": -20.9, "asymmetry": 0.0, "Vzz_axis": "along c", "isotope": "137Ba", "quadrupole_coupling_size_MHz": 119, "highest_NQR_line_MHz": 59.7}, "C": {"Vzz_1e21_V_per_m2": 0.92, "asymmetry": 0.01}}}, "structure": {"cell": {"a": 4.316, "c": 10.603}, "sites": [["Ba", "2c", "1/3", "2/3", 0.25], ["C", "12i", 0.3335, 0, 0]], "relaxed_in": "r²SCAN", "starting_structure": "a calculated one from the Materials Project"}, "ground_state": {"method": "r²SCAN", "program": "dft", "energy_above_hull_meV_per_atom": 0, "magnetic_order": "none"}, "notes_on_the_results": {"notes": ["At C, a coarser mesh of k-points may change the gradient by up to a quarter, or by 0.04 × 10²¹ V/m² where it is small."]}, "run_times": {"this_property": ["r²SCAN single point with electric field gradients (14 atoms, 1,350 k-points): 6 s on 16 vCPUs (AMD EPYC).", "r²SCAN single point with electric field gradients (14 atoms, 720 k-points): 9 s on 4 vCPUs (AMD EPYC).", "Together these used 2.2 vCPU-minutes."]}}